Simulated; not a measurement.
{"formula": "Mg3RhIn3Ge2", "space_group": "P-62m", "property": "optical response and colour of a metal", "method": {"name": "r²SCAN", "program": "dft", "known_error": "In our tests on 21 metals, its reflectance near 633 nm missed the measured one by 4 percentage points in the median, but by 19 to 28 in copper, TiN and AuAl₂, and in an earlier test by 38 in VN."}, "notes": ["The spectrum is that of independent particles, without local fields or spin–orbit coupling. The free electrons' damping isn't calculated, but taken as 0.1 eV. The transitions between bands are smeared by 0.1 eV, and their lifetimes, which would smooth peaks and dips, are left out.", "A reflectance is a flat surface's at normal incidence, and the colour is that of its mirror reflection in daylight. They and ε are means over polarisations. The film is free-standing and has that mean ε, and the sunlight is AM1.5G. The sphere is far smaller than the wavelength, and a value for a range is a mean over photon energy. The dip is the lowest clear local minimum from 390 to 750 nm, and its place is only rough.", "The lowest plasmon is taken as the first energy at which ε₁ rises through zero with an ε₂ under 2, or under 5 if that zero is sharp. The strongest peak of energy loss can lie far higher. Over 8 eV ε₁ often grazes zero, so the plasmon can be many eV wide, and another zero could have counted. Its energy hasn't been tested against measurement."], "values": {"unscreened_plasma_energy_of_free_electrons_eV": 4.95, "least_unscreened_plasma_energy_over_polarisations_eV": 4.1, "polarisation_of_plasmon_and_onset": "along c", "lowest_plasmon_eV": 13.67, "interband_onset_eV": null, "reflectance_percent": {"450 nm": 60, "550 nm": 57, "633 nm": 62, "650 nm": 62}, "permittivity_at_633_nm": {"ε1": -0.61, "ε2": 30}, "dip_in_reflectance": {"wavelength_nm": 540, "reflectance_percent": 57}, "interband_ε2": {"0.5 eV": 10, "0.75 eV": 13, "1 eV": 21, "1.25 eV": 27, "1.5 eV": 30, "2 eV": 28, "3 eV": 20, "5 eV": 6.0}, "plasmonic_quality_−ε1/ε2_at_633_nm": 0.02, "colour_CIELAB": {"L*": 81, "a*": 2, "b*": -1, "C*": 2}, "sunlight_absorbed_by_an_opaque_piece_percent": 40, "daylight_through_a_10_nm_film_percent": 16, "width_of_hyperbolic_range_eV": 0.0, "absorption_of_a_small_sphere_in_water_um2_per_um3": {"400 to 700 nm": 12, "700 to 1350 nm": 3.7}, "mean_interband_ε2_from_800_to_2500_nm": 21}, "structure": {"cell": {"a": 7.324, "c": 3.923}, "sites": [["Mg", "3f", 0.3838, 0, 0], ["Rh", "1a", 0, 0, 0], ["In", "3g", 0.7439, 0, 0.5], ["Ge", "2d", "1/3", "2/3", 0.5]], "relaxed_in": "r²SCAN", "starting_structure": "a calculated one from the Alexandria database"}, "ground_state": {"method": "r²SCAN", "program": "dft", "energy_above_hull_meV_per_atom": 102, "magnetic_order": "none"}, "notes_on_the_results": {"notes": ["The free electrons' plasma energy is 4.95 eV (4.1 across c and 6.3 along c). The plasmon is given for light polarised along c, where the crystal conducts best. That polarisation's ε₁ first rises through zero at 2.90 eV, but with an ε₂ of 12 that is too damped to count as a plasmon. The lowest zero that is sharp, or has little loss, is the plasmon at 13.67 eV.", "Up to 8 eV, the mean ε₂ of the transitions between bands has a local peak of 33 at 1.7 eV. For light polarised along c, the ε₂ of the transitions between bands is already over 1 at 0.3 eV, the lowest energy that is looked at, so no onset is given. A clear window, in which it stays under 1 just above the plasmon, is looked for only where the plasmon lies under 5 eV.", "At 633 nm, by axis, ε is 3.2 + 36i across c and −8.2 + 17i along c.", "The absorption of a small sphere of it in water has no strong, clear peak between 0.5 and 5 eV, but rises to 66 μm² per μm³ by 5 eV. The sphere's plasmon needs ε₁ near −3.5 and a small ε₂.", "From 0.68 eV to 2.41 eV, ε₁ is negative for one polarisation and positive for another, and that is the widest of several such stretches. But to count as hyperbolic it has to be larger in size than ε₂ in both, and no such range is 0.05 eV wide. Within that stretch it comes nearest at 0.90 eV, where ε is 14 + 21i across c and −11 + 17i along c."]}, "run_times": {"this_property": ["r²SCAN single point with independent-particle optics (9 atoms, 396 k-points, 116 bands, k·p interpolation between the k-points): 74 s on 4 vCPUs (AMD EPYC)."]}}